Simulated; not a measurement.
{"formula": "Ba2NdMoO6", "space_group": "C2/m", "property": "relaxed structure and formation energy", "method": {"name": "r²SCAN+U (U = 2.7 eV on Mo)", "program": "our DFT code", "known_error": "On oxides and halides with a U in our tests, it missed measured formation enthalpies by 0.03 eV per atom and volumes by 1% on average. Its competing phases and elements may have used any of our builds. Put on one zero, their energies agreed within 0.13 meV per atom in nine of ten, but about one magnetic run in fifty ended in another state."}, "notes": ["A learned potential took the relaxation's first steps, and DFT finished it. No distortion of lower symmetry was looked for, except any that an order of spins or orbitals brings, so the crystal may be unstable against one.", "The hull is built from a list of measured and predicted phases of these elements, in the same method. Most of those were relaxed by a learned potential and then loosely by DFT, which in a few left the potential's cell as it was.", "The energies of the metals with a U, and of O₂, F₂ and Cl₂, each have a shift that is fitted to measured formation enthalpies.", "A label such as O1 counts that element's sites, in the structure's order.", "The formation energy is relative to bcc Ba, double hcp Nd, Mo's fitted energy and O₂'s fitted energy.", "Nd is calculated as trivalent, with its 4f electrons held in the core, so their moment and levels are left out. Its PAW file is pslibrary's, regenerated with an added f projector that was set by agreement with VASP.", "Holding 4f in the core leaves false steps in formation energy from one lanthanide to the next. In our tests against measurement, and relative to La₂O₃, the sesquioxides in plain r²SCAN are bound too weakly by 0.4 eV for each Pr, 0.25 for Nd and 0.1 for Sm, and too strongly by up to 0.1 for Tb to Er and 0.2 for Tm. Gd's and Lu's, with 4f in the valence, are 0.15 and 0.2 too weak on that scale. The steps are smaller in alloys. The energy above the hull mostly cancels these steps. A frozen 4f shell overstates the lanthanides' contraction. In our r²SCAN tests against measured cells, insulators' volumes were typically 2% too large with Pr or Nd and 1 to 2% too small with Dy to Tm, against 0.5% too large with Y, La or Lu.", "Its gap is called direct or indirect in the zone of the magnetic cell, which is twice as large as the crystal's primitive cell and folds its bands.", "The gap in r²SCAN+U may be too narrow, but a U on Mo or W can also open a gap in a crystal that is really a metal.", "r²SCAN+U can choose the wrong magnetic order, or give one to a crystal that really has none.", "A U can give moments to a compound with one d electron that really has none, as it does the metal SrVO₃, and VO₂, whose ions really pair.", "With a U, an order of the d orbitals can distort a crystal far more than it really does."], "caution": "Some of these results are doubtful; see the notes after them.", "structure": {"cell": {"a": 8.408, "b": 8.701, "c": 5.994, "beta": 134.44}, "sites": [["Ba", "4g", 0, 0.2523, 0], ["Nd", "2c", 0, 0, 0.5], ["Mo", "2d", 0, 0.5, 0.5], ["O", "4h", 0, 0.2675, 0.5], ["O", "4i", 0.2328, 0, 0.4121], ["O", "4i", 0.3131, 0, 0.037]], "relaxed_in": "r²SCAN+U (U = 2.7 eV on Mo)", "before_relaxation": {"source": "a calculated one from the Materials Project", "space_group": "I4/m", "cell": {"a": 6.075, "c": 8.772}, "sites": [["Ba", "4d", 0, 0.5, 0.25], ["Nd", "2a", 0, 0, 0], ["Mo", "2b", 0, 0, 0.5], ["O", "4e", 0, 0, 0.2663], ["O", "8h", 0.2355, 0.3133, 0]]}}, "values": {"formation_energy_eV_per_atom": -2.987, "energy_above_hull_meV_per_atom": 5, "band_gap_eV": 0.96, "gap_is_direct": false, "least_direct_gap_eV": 1.02, "density_g_per_cm3": 6.48, "volume_Å3_per_atom": 15.65, "magnetic_order_without_4f_moments": "antiferromagnetic", "kind_of_order_is_decided_in_this_method": true, "net_moment_without_4f_moments_μB_per_formula_unit": 0.0, "dimensions_of_bonding": 3, "is_polar": false, "nearest_neighbours_Å": {"Mo–O": 1.91, "Nd–O": 2.33, "Ba–O": 2.77}, "neighbours": {"Ba": "12 O at 2.77 to 3.32 Å [distorted BaO₁₂ cuboctahedron]", "Nd": "6 O (4 at 2.33 and 2 at 2.36 Å) [NdO₆ octahedron]", "Mo": "6 O (2 at 1.91 and 4 at 2.02 Å) [MoO₆ octahedron]", "O1": "1 Mo at 2.02 Å, 1 Nd at 2.33 Å and 4 Ba (2 at 3.00 and 2 at 3.01 Å)", "O2": "1 Mo at 1.91 Å, 1 Nd at 2.36 Å and 4 Ba (2 at 2.83 and 2 at 3.32 Å)", "O3": "1 Mo at 2.02 Å, 1 Nd at 2.33 Å and 4 Ba (2 at 2.77 and 2 at 3.31 Å)"}, "shortest_distances_of_other_pairs_Å": {"Ba–Mo": 3.69, "Ba–Nd": 3.7}, "lowest_mixture_of_other_formulas": [{"formula": "Ba2MoO5", "space_group": "Pna2_1", "share_of_atoms": 0.4, "formation_energy_eV_per_atom": -2.771, "structure_is_by_analogy": true}, {"formula": "Ba2MoO4", "space_group": "Immm", "share_of_atoms": 0.35, "formation_energy_eV_per_atom": -2.735, "structure_is_from": "Alexandria"}, {"formula": "Nd2O3", "space_group": "Ia-3", "share_of_atoms": 0.25, "formation_energy_eV_per_atom": -3.705, "structure_is_from": "the Materials Project"}], "energy_above_that_mixture_meV_per_atom": 5}, "measured": ["Measured at an unlisted temperature, in space group P-1: a = 5.976 Å, b = 5.980 Å, c = 6.023 Å, α = 60.35°, β = 60.28° and γ = 89.99° (Cussen et al., Chemistry of Materials 18, 2855, 2006; COD 4002376). The relaxed volume is 1.9% larger. The relaxed crystal is more symmetric than the measured one: its cell's shape differs by strains of up to 1.2%, and its atoms are displaced by up to 0.15 Å.", "The measured magnetic order is antiferromagnetic, with both Nd and Mo moments ordered, at low temperature (quoted by Collins and Cussen, Journal of Solid State Chemistry, 2013). The calculation holds the 4f electrons of Nd in the core, and so leaves out their moments.", "The measured Néel temperature is 15 ± 1 K (quoted by Collins and Cussen, Journal of Solid State Chemistry, 2013). The calculation holds the 4f electrons of Nd in the core, and so leaves out their moments.", "A real order can be non-collinear, or repeat over a longer distance than any of the few arrangements that are calculated.", "Measured on Ba2NdMoO6 (P-1): volume 15.36 Å³/atom (diffraction)."], "notes_on_the_results": {"notes": ["The crystal's relaxation began in space group I4/m with 10 atoms in the primitive cell, and didn't keep that symmetry.", "Through its 12 O, Ba shares faces with 6 Ba, 4 Nd and 4 Mo, and corners with 12 Ba. Through its 6 O, Nd shares faces with 8 Ba, and corners with 6 Mo. Through its 6 O, Mo shares faces with 8 Ba, and corners with 6 Nd.", "Another structure of this formula, one from the Materials Project in space group P-1, is level with the crystal, and has nearly the same volume.", "Occupations of the d shells' natural orbitals, out of 1 for each spin, with U = 2.7 eV on Mo: Mo, majority 0.97, 0.41, 0.38, 0.33 × 2 and minority 0.39, 0.38, 0.29, 0.28, 0.23.", "The electrons with a U may settle in several states, and this is the lowest that a search found in this cell. The orbitals with a U have less symmetry than the starting structure, and the atoms were free to follow."]}, "run_times": {"relaxation_and_ground_state": ["The learned potential PET-OMat, first guess at the structure, which DFT may not use (10 atoms): 11 s on 4 vCPUs (AMD EPYC).", "Our DFT code, r²SCAN+U single point, 2 runs (10 atoms, 4×4×4 k-mesh, spin-polarised): 16 to 18 s each on 4 vCPUs (AMD EPYC).", "Our DFT code, r²SCAN+U search for the lowest filling of the orbitals, 3 runs (spin-polarised, light settings): from 23 s (20 atoms, 8 k-points) to 2.3 min (10 atoms, 16 k-points) on 4 vCPUs (AMD EPYC), summing to 3.9 min.", "Our DFT code, r²SCAN+U single point, 10 runs: from 9 s (10 atoms, 5×5×5 k-mesh, light settings) to 18 s (10 atoms, 4×4×4 k-mesh, spin-polarised) on 4 vCPUs (AMD EPYC), summing to 2.4 min.", "Our DFT code, r²SCAN+U single point, 7 runs (spin-polarised): from 11 s (20 atoms, 64 k-points, light settings) to 25 s (20 atoms, 147 k-points) on 16 vCPUs (AMD EPYC), summing to 1.9 min.", "Our DFT code, r²SCAN+U relaxation, 6 runs (spin-polarised): from 15 s (10 atoms, 252 k-points, 2 steps) to 49 s (20 atoms, 147 k-points, 6 steps) on 16 vCPUs (AMD EPYC), summing to 2.4 min.", "Our DFT code, r²SCAN+U single point with band energies, 2 runs (20 atoms, 147 k-points, spin-polarised): 28 s (bands at 42 k-points) and 47 s (bands at 150 k-points) on 16 vCPUs (AMD EPYC).", "Together these used 1.9 vCPU-hours."]}}